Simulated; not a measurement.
{"formula": "Cd4Se3S", "space_group": "Pmn2_1", "property": "point defect", "of": {"defect": "interstitial S"}, "method": {"name": "HSE06 supercell at one k-point, with the atoms held where r²SCAN+rVV10 left them after a search in PBEsol, and corrected for its size", "program": "VASP 6.6.1, with our DFT code for the band gap and the permittivities, and pydefect 0.10.1 for the correction", "known_error": "This sort of defect wasn't checked systematically, but donors' levels deeper than 0.1 eV were 0.3 eV from measured ones on average, and anion vacancies' 0.5 eV."}, "notes": ["Charges from +2 to −2 were calculated, in a supercell of 48 atoms whose images lie 10.2 Å apart. There, at one mean-value k-point, away from Γ, VASP relaxed 16 defect structures with PBEsol, and then, with r²SCAN+rVV10, the best at each charge that the defect held. A relaxation stops, often at its first step in the second functional, once it is predicted to gain under 4 meV more in the first or 8 meV in the second, and that gain is counted. One that runs out of steps may have up to 50 meV left. The size correction (after Kumagai and Oba) uses a static permittivity of 9.2 to 9.8 by axis.", "Each charge's spin was chosen in PBEsol, at a k-point that splits degenerate levels, so a higher one may be the true one. Only its likeliest places were calculated, so a lower one may have been missed. Only the nearest neighbours are listed, so longer bonds may be left out.", "The remaining notes are on the crystal's structure and ground state.", "The gap in r²SCAN+rVV10 is typically 20 to 30% too narrow, by our tests."], "caution": "Some of these results are doubtful; see the notes after them.", "values": {"host_band_gap_eV": 1.72, "stable_charges": [2, 1, 0], "transition_levels": [{"charges": "+2/+1", "above_valence_band_eV": 0.08, "below_conduction_band_eV": 1.65}, {"charges": "+1/0", "above_valence_band_eV": 0.39, "below_conduction_band_eV": 1.33}]}, "structure": {"cell": {"a": 8.544, "b": 7.399, "c": 6.966}, "sites": [["Cd", "2a", 0, 0.1551, 0], ["Cd", "2a", 0, 0.83, 0.4846], ["Cd", "4b", 0.2437, 0.6707, 0.0009], ["Se", "2a", 0, 0.1633, 0.6203], ["Se", "4b", 0.2491, 0.3324, 0.1211], ["S", "2a", 0, 0.8316, 0.1202]], "relaxed_in": "r²SCAN+rVV10", "starting_structure": "a calculated one from the Alexandria database"}, "ground_state": {"method": "r²SCAN+rVV10", "program": "our DFT code", "energy_above_hull_meV_per_atom": 2, "magnetic_order": "none"}, "notes_on_the_results": {"notes": ["VASP then ran HSE06 on four of the defect's structures and on the perfect cell, with the atoms held. Those are the states that were stable in r²SCAN or might become so, and the hybrid hasn't tested any other charge. The valence-band top is the perfect cell's highest level, moved by r²SCAN's step from its k-point to the true top, and the gap of 1.7 eV is HSE06's by our DFT code.", "As the Fermi level rises through the gap, the defect's charge goes from +2 to +1, then 0. (+2/+1) lies 0.08 eV above the valence-band top and 1.65 eV below the conduction-band bottom. (+1/0) lies 0.39 eV above the valence-band top and 1.33 eV below the conduction-band bottom. No negative state was found to be stable in the gap (though the crossing (0/−2) lies only 0.48 eV inside the conduction band).", "Counting from the valence-band top, the study from r²SCAN+rVV10's energies, in the same gap, has (+1/0) at 0.39 eV.", "At a charge of 0, it has 1 Se at 2.25 Å and 2 Cd at 2.50 to 2.57 Å, and one Se atom has moved 1.2 Å away from it. At a charge of +1, with one unpaired electron and 75% of the atoms' spin on one S and one Se, it has 1 Se at 2.20 Å and 1 Cd at 2.55 Å, and one Se atom has moved 1.1 Å away from it. At a charge of +2, it has 1 S at 2.09 Å and 1 Se at 2.28 Å, and one S atom has moved 0.9 Å off its site.", "That near the valence-band top, and at so high a charge, (+2/+1) may not lie in the gap at all, given the error of the correction for the cell's size."]}, "run_times": {"this_property": ["Our DFT code, r²SCAN single point, 2 runs (16 atoms): 14 s (24 k-points) and 53 s (96 k-points) on 4 vCPUs (AMD EPYC).", "Our DFT code, r²SCAN single point with band energies (16 atoms, 24 k-points, bands at 54 k-points): 22 s on 16 vCPUs (AMD EPYC).", "Our DFT code, r²SCAN single point with band energies, 2 runs (16 atoms, bands at 4 k-points): 22 s (24 k-points) and 43 s (54 k-points) on 4 vCPUs (AMD EPYC).", "Our DFT code, HSE06 single point (16 atoms, 36 k-points): 3.8 min on 16 vCPUs (AMD EPYC).", "Our DFT code, r²SCAN DFPT Γ-point phonons, permittivity and Born charges with their ground state (16 atoms, 54 k-points, 250-point k-mesh for the density and further k-points of its own for the field's response): 6.5 min on 16 vCPUs (AMD EPYC).", "pydefect, finite-size charge corrections, 18 runs: 2 to 3 s each on 4 vCPUs (AMD EPYC), summing to 39 s.", "Its runs, timed or not, include those on the perfect crystal, and the semilocal search for the defect's structures."]}}